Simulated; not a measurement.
{"film": "TiSi2", "face": "C54-TiSi₂(131)", "precursor": "Ti(CH3)2Cp2", "co_reactants": ["SiH4", "H2"], "abbreviations": {"CpH": "cyclopentadiene, C5H6", "Cp": "cyclopentadienyl, C5H5"}, "about": "A calculated cycle of thermal atomic layer deposition (ALD), in growth on one face of the film itself, so it says nothing of nucleation on another material. Its values are calculated, and use a measurement only where they say so. The precursor and the process may never have been tried, and volatility wasn't calculated. * marks an adsorbed species, (g) a gas and (s) a solid. Formulas show which atoms are joined, and no multiple bonds.", "caveat": "In rev-vdW-DF2's tests of this slab with Cl, CO and an adatom, a finer k-mesh than the energies' moved an energy of adsorption by up to 0.01 eV (0.8%), a wider cell (where the site was the same) by 0.008 eV (0.5%), and more held layers by 0.01 eV (0.7%), where the percentages are of those energies' mean size. By rev-vdW-DF2's static energies this ending would take up more Si even at the film's Si-poor limit, so a lone fragment here binds to a face that would probably be partly covered. The film is taken to be this form of the crystal, though it may grow in another, or be amorphous.", "series": ["Thermal ALD on C54-TiSi₂(131) with SiH4 and then H2, in which the metal's precursor changes", "Thermal ALD on C54-TiSi₂(131) from Ti(CH3)2Cp2, in which the co-reactant changes", "Thermal ALD from Ti(CH3)2Cp2 and SiH4 and then H2, in which the film or its face changes"], "conditions": "Ti(CH3)2Cp2 at 10 Pa for 2 s, then SiH4 at 100 Pa for 10 s, then H2 at 100 Pa for 10 s, each followed by 5 s in vacuum.", "method": {"slab": "The slab was cut from the crystal at rev-vdW-DF2's lattice (a = 4.805, b = 8.267, c = 8.541 Å), and is 7.5 Å thick, with its lowest 50% of atoms held and Si and Ti outermost. In rev-vdW-DF2 its surface energy is 10% above that of the lowest face that was tried, (111), at chemical potentials midway between those of the film's equilibria with its two neighbouring solids.", "dft": "Plane-wave PAW DFT in our DFT code. Each adsorbed fragment and each step was calculated alone on a slab about 11 to 14 Å wide. Learned potentials proposed poses and paths, and rev-vdW-DF2 gave the structures and the adsorbates' harmonic vibrations. r²SCAN+rVV10, optB88-vdW and RPBE are single points on those. optB88-vdW is close kin to rev-vdW-DF2, so their agreement shows little. RPBE has no dispersion, and can leave a molecule unbound on those structures, which acts as a false barrier to its landing, so its kinetics means little for bulky precursors.", "network": "The steps were listed by rule: the loss of each ligand, the scissions of small fragments, chosen transfers of H and of ligands, and the ways to volatile products. A step outside that list may be faster. A metal complex or silane that any of our cycles doses is taken only in the pose in which it lands, even where a step makes it on the face. Some have a form that is lower by 0.2 to about 2 eV, so such a step can be far too slow. A larger ligand breaks down only by the one or two routes that a rough search with the learned potential PET-MAD found easiest, and takes H in one order. That choice matters: for one Ru precursor, adding other cycles' carbon fragments cut the growth 7 to 600 times, and the precursor's own deposition thousands of times.", "rates": "Harmonic transition-state theory, on the adsorbates' own modes less a saddle's lowest, with those under 50 cm⁻¹ raised to that, and ideal gases with their full entropy. There's no tunnelling, and equivalent paths count once. Diffusion and a molecule's landing in its adsorbed state are assumed to have no barrier. An atom joins or leaves a solid, with no barrier, as a bare adatom. On a flat face a lone one usually lies well above the solid, so the last ligand may leave more easily at a real step or island. A metal atom can also do so with one of the face's O, as at a kink, and in a further run with one halogen. Either can give etching, which may or may not be real. Where DFT's layers of a compound film's own elements, or of Al or Zn, gather into islands, atoms also pass straight between those and the solids, which can speed etching as well as growth, though a step's values are a lone adatom's. Other atoms first have to leave theirs.", "simulation": "Our own mean-field rate equations, with 15 sites a nm² and nothing fitted to measurements, ran from the clean face for up to 100 cycles. Residues can go on building up for thousands, so even a growth that isn't marked as still changing may later fall, or stop. By-products never return, one with a metal, Si or B but no C or H leaves no faster than its vapour pressure in that functional allows (where it isn't also a reactant, and the calculated solids and 100 Pa of O2 can make it up; RPBE's is often many powers of ten above the others', and can give false etching), and the face keeps its structure. In a cycle, residues stay on top and block the face, and a solid that their chemical potentials favour is only noted. The precursor was also run by itself, on the steps that all its cycles on this face share, and once more with its metal's carbides, nitrides, oxides and phosphides free to grow and one atomic layer of the film within reach. Any carbon of its own can also become graphite, with no barrier, in a third such run, and in no other. In those three its own O, and its N except on a nitride, are crowded as its other fragments are. No other solid has a surface of its own, so the model can miss the growth of an oxide that ends a real window. The cycles ended sooner only where they repeated exactly, or were very slow to integrate. Any others are marked as still changing if their deposit varied by over 5% plus 0.005 atoms a nm² in the last 30, unless they swing. A swing's mean can depend on the time steps. The metal and each calculated compound of the film's two elements can grow, with no barrier to nucleation or to mixing, though a bare metal atom reaches a compound only through its pure solid, and one atomic layer of the earlier film can react in each cycle, or in the whole of a reactant's run by itself. Many windows rest on that depth. Si or B that nothing takes up stays adsorbed, so its dose limits itself by assumption. Bare foreign adatoms that are under 1e-20 a site name no solid, unless the face also holds islands of them, or bare carbon chains.", "crowding": "A fragment's binding weakens as in DFT's layers of it, or of one with the same two or more atoms other than H, and steeply beyond the densest, which a small cell can make too sharp for a large ligand. Any other, and NH3, is raised by the layer's spreading pressure times its van der Waals footprint, and if it's volatile by at most its binding. Any attraction in DFT's layers is left out, unless single atoms gather into islands. A gas with a calculated vapour pressure counts as volatile above 1e-4 Pa, a sharp switch that can itself start or stop the growth. Only this cycle's own layers lend their curves, so another cycle on this face may crowd the same fragment differently. A molecule that may lie on top of the layer takes almost no room, so one that evaporates slowly can pile up past a layer. A metal complex's saddle is raised as its reactants are, and any other by the mean of its two sides. There are no hydrogen bonds between unlike species, so NH3 and H2O are hindered too much. In 5678 of our rev-vdW-DF2 calculations of a fragment or a saddle in a layer of another, made after this rule was chosen, the mean rise was 0.52 eV, and 0.80 eV by this rule, whose mean error was 0.50 eV (77% of the rises' mean size). 40% of those layers were of O, CO, Cl or F, and 75% on pure metals. A full layer can jam, since a step's products need their whole size in it, which can give a false lack of growth. Growth can be very sensitive to those sizes: making one residue 7% smaller cut one cycle's a hundredfold, and giving fragments that differ only in H their own sizes, in place of one, moved some onsets by over 200 K, in several functionals alike. The model also assumes that H crowds only H, that bare metal atoms crowd only each other, that a co-reactant's own O, N, halogen, Si, B, Al or Zn species crowd only each other (but for O beside a halide or oxide precursor), and that all the rest crowd each other. In DFT's layers those groups do crowd each other. The assumption stands in for a real layer's defects and for reactions on top of it, so the groups' amounts can add up to more than a real face holds. One further run has a single group. Where a layer was calculated in two cells, and its lone fragment binds more strongly in the wider one than in the narrower, that gain is left out, as is any smaller repulsion."}, "checks_against_measurements": ["This model missed our pass mark against published processes (70% of each outcome right, and temperatures within 50 K, better than guessing their median and 75% in order). So did an earlier version, whose cases guided its changes. It ran at its own doses, on flat faces, and is fitted to no case, but wasn't built blind to any. Growth counted, self-limited or not, at any temperature that the paper tried, unless one foreign solid stayed favoured. The figures are rev-vdW-DF2's. Its new cases are too few for a pass. Of 6 processes that grew the metal, it grew it in 3, but all of those are just old cases with one more dose. In 6 that grew an oxide or a nitride, it grew no metal, but nothing else either. For 7 precursors, its temperatures of decomposition were a mean 219 K from the published ones (42% of the absolute temperature; +162 K with its sign), or 120 K (23%; +40 K) if their carbon can become graphite, against 85 K for guessing their median. Many of the published ones are only upper bounds, and one is disputed. On the old cases, which are no test of the changes, it grew the metal in 19 of the 24 that did (RPBE in 4, and rev-vdW-DF2 in 2 if every adsorbate crowds every other), and wrongly in 3 of the 11 that didn't. It was off by 78 K (16%; +58 K) in 18 lowest reported temperatures of growth, against 47 K for guessing, and by 267 K (50%; +255 K) in 8 of decomposition, or 126 K (24%; +37 K) with graphite, against 86 K. Temperatures outside 50 to 650 °C count as those ends, and without graphite 9 of the 15 precursors didn't decompose below 650 °C. Most of the processes that grew the metal burn the ligands of Ru, Rh or Ir, and none confirms the model's growth from a chloride, or of a silicide or an aluminide.", "The model also missed our pass mark on published processes for Co, Cu, Ni, Pt, W and four nitrides, with no silicide or aluminide among them. They were listed beforehand, but the model was then changed after runs on closely related cycles, and a few weren't calculated. In rev-vdW-DF2 it grew the metal in 13 of 15 that did (7 if every adsorbate crowds every other, and 4 in RPBE), though two of those were only a Cu precursor's own decomposition. The count stayed at 13 until more of nitrogen's steps were added, which made it 14, but that came after these results had been seen, so the gain is no test. It grew the metal in just 2 of 12 more that had been set aside as poorer tests. It grew a conducting nitride in 2 of 10 that did, and only from 450 °C. Of 28 that gave an oxide, another nitride or nothing, it wrongly grew the conductor in 11 (4 with that crowding), and nothing in 14. With O₂ or O₃ as the only co-reactant, all 12 processes of Co, Cu, Ni and W really gave oxides, but it gave the metal in 7. It was off by a mean 122 K (23% of the absolute temperature; +89 K with its sign) in 11 lowest reported temperatures of growth, most of all on the nitrides, against 79 K for guessing their median. In 11 temperatures of decomposition, many only bounds and none on Cu or Ni, it was off by 264 K (51%; +264 K), or 135 K (26%; +84 K) with graphite, against 66 K. Those figures count as 650 °C the 2 that didn't grow below that, and the 7 that didn't decompose (1 with graphite).", "Against the tabulated enthalpies of 26 whole reactions of 12 precursors (halides, carbonyls and RuO₄), for each molecule of precursor, the mean absolute error was 1.57 eV (47% of the mean size) in rev-vdW-DF2, 1.59 (47%) in r²SCAN+rVV10, 1.94 (57%) in optB88-vdW and 1.76 (52%) in RPBE. Every one was too far uphill in every method, so the methods' spread doesn't show this error. VASP repeated three of them in all but RPBE, and was a further 0.05 to 0.36 eV uphill (2% to 13% of the error). In rev-vdW-DF2, 93 differences between them of over 0.3 eV (5.1 on average) were 15% off, and 95% had the right sign. So rev-vdW-DF2 missed our pass mark (0.5 eV and 15%). For 3 that burn two precursors' ligands, the mean absolute error was 5.53 eV (8.9% of the mean size) in rev-vdW-DF2, 4.46 (7.1%) in r²SCAN+rVV10, 5.67 (9.1%) in optB88-vdW and 4.88 (7.8%) in RPBE. So rev-vdW-DF2 missed our pass mark (the same).", "Against 15 barriers of small molecules on Ru, Rh, Ir and NiAl, derived from measurements (three are those of functionals that match molecular beams, one of them RPBE), the mean absolute error was 0.41 eV (46% of the mean size) in rev-vdW-DF2, 0.50 (55%) in r²SCAN+rVV10, 0.35 (39%) in optB88-vdW and 0.16 (18%) in RPBE. On average rev-vdW-DF2 put the 7 from the gas 0.56 eV (77%) too low, the 5 splittings on the surface 0.29 eV (31%) too low and the 3 recombinations 0.28 eV (22%) too high. In rev-vdW-DF2, 29 differences between them of over 0.2 eV (0.87 on average) were 58% off, and 86% had the right sign. So rev-vdW-DF2 missed our pass mark (0.2 eV and 25%, with differences under 50% off and 85% right in sign). RPBE met it. Trends between faces are barely tested. No measured case had a halogen, a precursor or a large ligand, or was on Mo or a silicide.", "Against 9 binding energies of H, O and small molecules on Ru, Rh and Ir, derived from measurements, the mean absolute error was 0.33 eV (29% of the mean size) in rev-vdW-DF2, 0.49 (43%) in r²SCAN+rVV10, 0.33 (29%) in optB88-vdW and 0.29 (25%) in RPBE. In rev-vdW-DF2, all of them were too strong. RPBE's error is mostly that of NH₃ and two alkanes, which it binds too weakly or not at all. In rev-vdW-DF2, 7 differences between them of over 0.2 eV (0.61 on average) were 25% off, and 100% had the right sign. So rev-vdW-DF2 missed our pass mark (0.2 eV and 25%, with differences under 50% off and 85% right in sign). Trends between faces are barely tested. No measured case had a halogen, a precursor or a large ligand, or was on Mo or a compound."], "this_network": {"fragments": 72, "steps": {"with a saddle": 98, "with no saddle on their lowest proposed path": 2, "with an estimated top": 5}, "layers": 12}, "how_steps_are_given": "Each functional's list is the reaction energy and the barrier (electronic, in eV), and log10 of the rate constant per second at 200, 300 and 400 °C. All are for the bare face, and count from reactants that lie apart, so crowding changes them. A rate is the constant times each reactant's coverage, and a landing's is for one site at its dose's pressure. The bonds and the prefactor are rev-vdW-DF2's, and the prefactor goes with the electronic barrier at 300 °C. The lists of fastest steps rank only scissions, chosen transfers and desorption, and not additions or most other reverse steps, which may be faster.", "cycle": {"simulation": "rev-vdW-DF2's at 375 °C", "outcome": "self-limited growth, with solid SiC favoured", "its mean cycle's balance for each Ti atom, to two figures, without traces but with side reactions, which an endless supply of gas can make huge": "Ti(CH3)2Cp2(g) + 11 H2(g) + 2 SiH4(g) → TiSi2(s) + 0.36 C2H4(g) + 0.15 C2H2(g) + 11 CH4(g)", "route": "One closed route along that cycle's net flows, for one unit of TiSi2. Others run beside it, so its net reaction needn't be the balance.", "net": {"reaction": "Ti(CH3)2Cp2(g) + 12 H2(g) + 2 SiH4(g) → TiSi2(s) + 12 CH4(g)", "electronic energy, and free energy at 200, 300 and 400 °C with each gas at 1 bar, in eV": {"rev-vdW-DF2": [-13.53, -9.94, -9.66, -9.34], "r²SCAN+rVV10": [-14.77, -11.18, -10.9, -10.58], "optB88-vdW": [-12.97, -9.37, -9.1, -8.77], "RPBE": [-14.89, -11.3, -11.02, -10.7]}, "agreement": "The functionals agree on the sign at 300 °C, where they differ by up to 1.92 eV, or 19% of its mean size.", "by_other_methods": {"about": "Enthalpy at 298 K, partly from measurement. The gases and the solid's free atoms are in each method, in Gaussians, with rev-vdW-DF2's vibrations. The atoms condense by their elements' measured enthalpies of sublimation (CRC Handbook, 2000), and a compound forms from its elements in rev-vdW-DF2. It has no spin–orbit coupling, whose lowering of a heavy atom would put deposition further downhill. No rate or simulation uses it. Against the tabulated enthalpies of 12 reductions of gaseous halides and oxides by H₂, the mean absolute error was 0.46 eV (20% of the mean size) in ωB97M-V, 0.55 (23%) in ωB97M(2) and 0.35 (15%) in CCSD(T). So ωB97M-V missed our pass mark (0.5 eV and 15%). On the 26 reactions by which the slabs' methods were checked, the mean absolute error was 0.72 eV (21% of the mean size) in ωB97M-V, 0.85 (25%) in ωB97M(2) and 0.32 (9.4%) in CCSD(T). On the 3 that burn ligands, the mean absolute error was 1.68 eV (2.7% of the mean size) in ωB97M-V, 1.68 (2.7%) in ωB97M(2) and 0.32 (2.1%) in CCSD(T) (on the 1 that gave a value). No scored case had Rh or Ir.", "enthalpy_at_25_°C_eV": {"CCSD(T)": -12.12, "ωB97M-V": -12.86, "ωB97M(2)": -12.47}}}, "doses": [{"dose": "Ti(CH3)2Cp2", "sum": "Ti(CH3)2Cp2(g) + 2 Si* → TiSi2(s) + 2 cyclo[CCCHCHCH]* + 5 H2(g) + C2*", "steps": [{"step": "Ti(CH3)2Cp2(g) → Ti(CH3)2Cp2*", "rev-vdW-DF2": [-1.87, 0.0, 3.7, 3.7, 3.7], "r²SCAN+rVV10": [-1.99, 0.0, 3.7, 3.7, 3.7], "optB88-vdW": [-1.94, 0.0, 3.7, 3.7, 3.7], "RPBE": [-0.45, 0.0, 3.0, 2.3, 1.9]}, {"step": "Ti(CH3)2Cp2* → Ti(CH3)Cp2* + CH3*", "rev-vdW-DF2": [-1.23, 0.45, 9.3, 10.1, 10.6], "r²SCAN+rVV10": [-1.17, 0.33, 10.6, 11.2, 11.6], "optB88-vdW": [-1.11, 0.39, 10.0, 10.7, 11.1], "RPBE": [-0.49, 0.11, 13.0, 13.1, 13.1], "bonds_at_the_saddle": "Ti–C 3.60 Å", "log10_prefactor": 14.1}, {"step": "Ti(CH3)Cp2* → Ti(CH3)(Cp)* + (Cp)*", "rev-vdW-DF2": [-1.5, 0.17, 11.1, 11.5, 11.7], "r²SCAN+rVV10": [-1.54, 0.14, 11.5, 11.7, 11.9], "optB88-vdW": [-1.46, 0.15, 11.3, 11.6, 11.8], "RPBE": [-1.6, 0.08, 12.0, 12.2, 12.3], "bonds_at_the_saddle": "Ti–C 2.86 Å", "log10_prefactor": 12.9}, {"step": "Ti(CH3)(Cp)* → Ti(Cp)* + CH3*", "rev-vdW-DF2": [0.67, 1.04, 2.2, 4.1, 5.5], "r²SCAN+rVV10": [0.58, 1.16, 1.0, 3.1, 4.6], "optB88-vdW": [0.65, 1.04, 2.2, 4.1, 5.4], "RPBE": [0.54, 1.05, 2.1, 4.1, 5.4], "bonds_at_the_saddle": "Ti–C 3.96 Å", "log10_prefactor": 13.3}, {"step": "CH3* → CH2* + H*", "times": "2", "rev-vdW-DF2": [0.02, 0.8, 5.5, 6.7, 7.6], "r²SCAN+rVV10": [0.04, 0.84, 5.0, 6.3, 7.3], "optB88-vdW": [0.06, 0.83, 5.1, 6.4, 7.4], "RPBE": [0.19, 0.89, 4.5, 5.9, 6.9], "bonds_at_the_saddle": "C–H 1.67 Å", "log10_prefactor": 13.7}, {"step": "CH2* → CH* + H*", "times": "2", "rev-vdW-DF2": [0.16, 0.8, 5.6, 7.0, 7.9], "r²SCAN+rVV10": [0.13, 0.88, 4.8, 6.2, 7.3], "optB88-vdW": [0.1, 0.83, 5.3, 6.7, 7.6], "RPBE": [0.25, 0.82, 5.4, 6.7, 7.7], "bonds_at_the_saddle": "C–H 1.66 Å", "log10_prefactor": 13.9}, {"step": "CH* → C* + H*", "times": "2", "rev-vdW-DF2": [0.74, 1.53, -1.9, 0.7, 2.6], "r²SCAN+rVV10": [0.84, 1.72, -4.0, -1.0, 1.1], "optB88-vdW": [0.7, 1.61, -2.8, 0.0, 2.0], "RPBE": [0.85, 1.56, -2.3, 0.4, 2.3], "bonds_at_the_saddle": "C–H 1.71 Å", "log10_prefactor": 14.2}, {"step": "2 C* → C2*", "rev-vdW-DF2": [-0.7, 0.98, 2.5, 4.3, 5.5], "r²SCAN+rVV10": [-0.61, 1.2, 0.1, 2.3, 3.9], "optB88-vdW": [-0.44, 1.04, 1.8, 3.7, 5.0], "RPBE": [-0.84, 0.9, 3.3, 5.0, 6.1], "bonds_at_the_saddle": "C–C 2.20 Å", "log10_prefactor": 12.9}, {"step": "Ti(Cp)* → Ti(cyclo[CCHCHCHCH])* + H*", "rev-vdW-DF2": [0.33, 0.92, 4.3, 5.8, 6.8], "r²SCAN+rVV10": [1.05, 2.9, 4.7, 5.9], "optB88-vdW": [0.41, 0.97, 3.8, 5.4, 6.5], "RPBE": [0.66, 1.04, 3.1, 4.8, 6.0], "bonds_at_the_saddle": "C–H 1.71 Å", "log10_prefactor": 13.9}, {"step": "Ti(cyclo[CCHCHCHCH])* → Ti* + cyclo[CCHCHCHCH]*", "note": "Its top is the highest of several saddles.", "rev-vdW-DF2": [0.44, 1.86, -6.2, -2.8, -0.4], "r²SCAN+rVV10": [0.49, 1.84, -6.0, -2.6, -0.2], "optB88-vdW": [0.42, 1.77, -5.2, -2.0, 0.3], "RPBE": [0.55, 1.83, -5.9, -2.5, -0.1], "bonds_at_the_saddle": "Ti–C 3.77 Å", "log10_prefactor": 13.6}, {"step": "Ti* → Ti(s)", "reaction_energy_eV": {"rev-vdW-DF2": -0.28, "r²SCAN+rVV10": -0.21, "optB88-vdW": -0.27, "RPBE": -0.27}}, {"step": "1/2 Ti(s) + Si* → 1/2 TiSi2(s)", "times": "2", "reaction_energy_eV": {"rev-vdW-DF2": -0.21, "r²SCAN+rVV10": -0.22, "optB88-vdW": -0.13, "RPBE": -0.18}}, {"step": "Ti(Cp)* + (Cp)* → TiCp2*", "rev-vdW-DF2": [0.14, 0.88, 2.7, 4.3, 5.4], "r²SCAN+rVV10": [0.23, 1.07, 0.6, 2.6, 4.0], "optB88-vdW": [0.17, 0.86, 2.8, 4.5, 5.6], "RPBE": [0.41, 1.01, 1.3, 3.2, 4.5], "bonds_at_the_saddle": "Ti–C 3.44 Å", "log10_prefactor": 12.1}, {"step": "TiCp2* → Ti(cyclo[CCHCHCHCH])(Cp)* + H*", "rev-vdW-DF2": [0.03, 0.88, 4.8, 6.2, 7.2], "r²SCAN+rVV10": [0.04, 0.93, 4.3, 5.8, 6.8], "optB88-vdW": [0.02, 0.93, 4.3, 5.8, 6.8], "RPBE": [0.04, 0.94, 4.1, 5.6, 6.7], "bonds_at_the_saddle": "C–H 1.61 Å", "log10_prefactor": 13.9}, {"step": "Ti(cyclo[CCHCHCHCH])(Cp)* → Ti(Cp)* + cyclo[CCHCHCHCH]*", "rev-vdW-DF2": [-0.05, 0.58, 6.6, 7.7, 8.5], "r²SCAN+rVV10": [-0.15, 0.6, 6.4, 7.5, 8.3], "optB88-vdW": [-0.04, 0.63, 6.1, 7.3, 8.1], "RPBE": [-0.14, 0.48, 7.7, 8.6, 9.2], "bonds_at_the_saddle": "Ti–C 3.05 Å", "log10_prefactor": 12.8}, {"step": "cyclo[CCHCHCHCH]* → cyclo[CCCHCHCH]* + H*", "times": "2", "rev-vdW-DF2": [0.05, 0.95, 4.8, 6.3, 7.3], "r²SCAN+rVV10": [0.01, 0.94, 4.9, 6.4, 7.4], "optB88-vdW": [0.09, 1.03, 3.9, 5.5, 6.7], "RPBE": [0.23, 1.13, 2.9, 4.7, 6.0], "bonds_at_the_saddle": "C–H 1.44 Å", "log10_prefactor": 14.6}, {"step": "2 H* → H2*", "times": "5", "rev-vdW-DF2": [0.09, 0.53, 7.7, 8.7, 9.4], "r²SCAN+rVV10": [0.08, 8.0, 8.9, 9.5], "optB88-vdW": [0.07, 0.58, 7.2, 8.2, 9.0], "RPBE": [0.02, 0.5, 8.0, 8.9, 9.6], "bonds_at_the_saddle": "H–H 1.12 Å", "log10_prefactor": 13.3}, {"step": "H2* → H2(g)", "times": "5", "rev-vdW-DF2": [0.39, 0.39, 10.4, 10.9, 11.3], "r²SCAN+rVV10": [0.43, 0.43, 9.9, 10.5, 11.0], "optB88-vdW": [0.38, 0.38, 10.4, 11.0, 11.3], "RPBE": [0.17, 0.17, 12.7, 12.8, 12.9], "log10_prefactor": 14.3}]}, {"dose": "SiH4", "sum": "2 cyclo[CCCHCHCH]* + 2 SiH4(g) → 2 CCHC* + 6 H2(g) + 2 C2* + 2 Si*", "steps": [{"step": "cyclo[CCCHCHCH]* → CCHCHCHC*", "times": "2", "rev-vdW-DF2": [0.48, 1.59, -2.8, 0.1, 2.1], "r²SCAN+rVV10": [0.45, 1.65, -3.4, -0.4, 1.7], "optB88-vdW": [0.42, 1.56, -2.5, 0.3, 2.3], "RPBE": [0.53, 1.6, -2.9, 0.0, 2.0], "bonds_at_the_saddle": "C–C 2.03 Å", "log10_prefactor": 14.1}, {"step": "CCHCHCHC* → CHCHCHC* + C*", "times": "2", "rev-vdW-DF2": [0.32, 1.74, -4.6, -1.5, 0.7], "r²SCAN+rVV10": [0.25, 1.85, -5.8, -2.4, -0.1], "optB88-vdW": [0.25, 1.71, -4.2, -1.2, 1.0], "RPBE": [0.42, 1.89, -6.2, -2.8, -0.4], "bonds_at_the_saddle": "C–C 2.35 Å", "log10_prefactor": 13.8}, {"step": "CHCHCHC* → CCHCHC* + H*", "times": "2", "rev-vdW-DF2": [0.52, 1.0, 3.7, 5.4, 6.6], "r²SCAN+rVV10": [0.62, 1.13, 2.3, 4.2, 5.5], "optB88-vdW": [0.52, 1.06, 3.1, 4.9, 6.1], "RPBE": [0.6, 1.09, 2.7, 4.5, 5.8], "bonds_at_the_saddle": "C–H 1.61 Å", "log10_prefactor": 14.2}, {"step": "CCHCHC* → CHCHC* + C*", "times": "2", "rev-vdW-DF2": [0.52, 1.6, -3.3, -0.4, 1.6], "r²SCAN+rVV10": [0.39, 1.67, -4.0, -1.0, 1.1], "optB88-vdW": [0.39, 1.52, -2.5, 0.2, 2.2], "RPBE": [0.56, 1.71, -4.5, -1.4, 0.8], "bonds_at_the_saddle": "C–C 2.43 Å", "log10_prefactor": 13.6}, {"step": "CHCHC* → CCHC* + H*", "times": "2", "rev-vdW-DF2": [0.26, 0.92, 4.6, 6.1, 7.2], "r²SCAN+rVV10": [0.33, 1.04, 3.4, 5.1, 6.3], "optB88-vdW": [0.27, 0.98, 4.0, 5.6, 6.7], "RPBE": [0.34, 1.03, 3.5, 5.2, 6.4], "bonds_at_the_saddle": "C–H 1.66 Å", "log10_prefactor": 14.2}, {"step": "SiH4(g) → SiH4*", "times": "2", "rev-vdW-DF2": [-1.11, 0.0, 5.2, 5.1, 5.1], "r²SCAN+rVV10": [-1.18, 0.0, 5.2, 5.1, 5.1], "optB88-vdW": [-1.02, 0.0, 5.2, 5.1, 5.1], "RPBE": [-0.44, 0.0, 5.2, 5.1, 5.1]}, {"step": "SiH4* → SiH3* + H*", "times": "2", "rev-vdW-DF2": [-0.57, 0.07, 12.8, 12.9, 13.0], "r²SCAN+rVV10": [-0.65, 0.09, 12.7, 12.8, 12.9], "optB88-vdW": [-0.52, 0.09, 12.6, 12.7, 12.8], "RPBE": [-0.57, 0.06, 12.9, 13.0, 13.0], "bonds_at_the_saddle": "Si–H 2.00 Å", "log10_prefactor": 13.5}, {"step": "SiH3* → SiH2* + H*", "times": "2", "rev-vdW-DF2": [-0.07, 0.37, 9.9, 10.6, 11.0], "r²SCAN+rVV10": [-0.07, 0.4, 9.7, 10.3, 10.8], "optB88-vdW": [-0.06, 0.36, 10.0, 10.7, 11.1], "RPBE": [-0.03, 0.41, 9.5, 10.2, 10.7], "bonds_at_the_saddle": "Si–H 2.75 Å", "log10_prefactor": 13.8}, {"step": "SiH2* → SiH* + H*", "times": "2", "rev-vdW-DF2": [0.02, 0.31, 10.5, 11.0, 11.4], "r²SCAN+rVV10": [0.13, 0.35, 10.1, 10.7, 11.1], "optB88-vdW": [0.03, 0.34, 10.2, 10.7, 11.2], "RPBE": [0.09, 0.32, 10.4, 10.9, 11.3], "bonds_at_the_saddle": "Si–H 2.15 Å", "log10_prefactor": 13.7}, {"step": "SiH* → Si* + H*", "times": "2", "rev-vdW-DF2": [-0.06, 0.19, 11.5, 11.9, 12.1], "r²SCAN+rVV10": [-0.04, 0.22, 11.2, 11.6, 11.8], "optB88-vdW": [-0.04, 0.22, 11.2, 11.6, 11.8], "RPBE": [-0.04, 0.19, 11.6, 11.9, 12.1], "bonds_at_the_saddle": "Si–H 1.98 Å", "log10_prefactor": 13.5}, {"step": "2 C* → C2*", "times": "2", "values": "as above"}, {"step": "2 H* → H2*", "times": "6", "values": "as above"}, {"step": "H2* → H2(g)", "times": "6", "values": "as above"}]}, {"dose": "H2", "sum": "2 CCHC* + 23 H2(g) + 3 C2* → 12 CH4(g)", "steps": [{"step": "CCHC* → CHC* + C*", "times": "2", "rev-vdW-DF2": [0.67, 1.49, -1.9, 0.9, 2.8], "r²SCAN+rVV10": [0.6, 1.52, -2.1, 0.6, 2.6], "optB88-vdW": [0.59, 1.47, -1.6, 1.1, 2.9], "RPBE": [0.82, 1.59, -2.9, 0.0, 2.1], "bonds_at_the_saddle": "C–C 2.12 Å", "log10_prefactor": 14.0}, {"step": "H2(g) → H2*", "times": "23", "rev-vdW-DF2": [-0.39, 0.0, 5.8, 5.7, 5.7], "r²SCAN+rVV10": [-0.43, 0.0, 5.8, 5.7, 5.7], "optB88-vdW": [-0.38, 0.0, 5.8, 5.7, 5.7], "RPBE": [-0.17, 0.0, 5.8, 5.7, 5.7]}, {"step": "H2* → 2 H*", "times": "23", "rev-vdW-DF2": [-0.09, 0.43, 8.0, 8.7, 9.1], "r²SCAN+rVV10": [-0.08, 0.42, 8.2, 8.8, 9.2], "optB88-vdW": [-0.07, 7.2, 8.0, 8.5], "RPBE": [-0.02, 0.48, 7.6, 8.3, 8.8], "bonds_at_the_saddle": "H–H 1.12 Å", "log10_prefactor": 12.5}, {"step": "2 C* → C2*", "values": "as above"}, {"step": "C2* + H* → CHC*", "times": "4", "rev-vdW-DF2": [-0.15, 0.78, 5.1, 6.6, 7.6], "r²SCAN+rVV10": [-0.16, 0.83, 4.6, 6.1, 7.2], "optB88-vdW": [-0.17, 0.81, 4.7, 6.2, 7.3], "RPBE": [-0.21, 0.79, 5.0, 6.5, 7.5], "bonds_at_the_saddle": "C–H 1.62 Å", "log10_prefactor": 13.4}, {"step": "CHC* + H* → CH2C*", "times": "6", "rev-vdW-DF2": [-0.49, 0.59, 6.8, 7.9, 8.7], "r²SCAN+rVV10": [-0.53, 0.59, 6.7, 7.9, 8.7], "optB88-vdW": [-0.55, 0.59, 6.8, 7.9, 8.7], "RPBE": [-0.68, 0.53, 7.4, 8.5, 9.2], "bonds_at_the_saddle": "C–H 1.72 Å", "log10_prefactor": 13.1}, {"step": "CH2C* + H* → CH2CH*", "times": "6", "rev-vdW-DF2": [-0.22, 0.53, 8.0, 8.9, 9.6], "r²SCAN+rVV10": [-0.28, 0.55, 7.8, 8.8, 9.5], "optB88-vdW": [-0.22, 0.58, 7.5, 8.5, 9.3], "RPBE": [-0.25, 0.54, 7.9, 8.9, 9.5], "bonds_at_the_saddle": "C–H 1.68 Å", "log10_prefactor": 13.6}, {"step": "CH2CH* → C2H2* + H*", "times": "6", "rev-vdW-DF2": [0.13, 0.69, 6.6, 7.7, 8.5], "r²SCAN+rVV10": [0.15, 0.69, 6.6, 7.7, 8.5], "optB88-vdW": [0.13, 0.73, 6.2, 7.3, 8.2], "RPBE": [0.15, 0.8, 5.4, 6.7, 7.6], "bonds_at_the_saddle": "C–H 1.49 Å", "log10_prefactor": 13.8}, {"step": "C2H2* → 2 CH*", "times": "6", "rev-vdW-DF2": [-0.04, 1.14, 2.0, 4.0, 5.4], "r²SCAN+rVV10": [-0.25, 1.14, 2.0, 4.0, 5.4], "optB88-vdW": [-0.15, 1.13, 2.1, 4.0, 5.4], "RPBE": [0.13, 1.25, 0.9, 3.1, 4.6], "bonds_at_the_saddle": "C–C 2.20 Å", "log10_prefactor": 14.0}, {"step": "CH* + H* → CH2*", "times": "12", "rev-vdW-DF2": [-0.16, 0.63, 6.7, 7.8, 8.7], "r²SCAN+rVV10": [-0.13, 0.75, 5.5, 6.8, 7.8], "optB88-vdW": [-0.1, 0.73, 5.7, 7.0, 8.0], "RPBE": [-0.25, 0.57, 7.4, 8.4, 9.2], "bonds_at_the_saddle": "C–H 1.66 Å", "log10_prefactor": 13.4}, {"step": "CH2* + H* → CH3*", "times": "12", "rev-vdW-DF2": [-0.02, 0.78, 4.4, 5.9, 6.9], "r²SCAN+rVV10": [-0.04, 0.8, 4.1, 5.7, 6.7], "optB88-vdW": [-0.06, 0.77, 4.5, 5.9, 7.0], "RPBE": [-0.19, 0.7, 5.2, 6.6, 7.5], "bonds_at_the_saddle": "C–H 1.67 Å", "log10_prefactor": 12.7}, {"step": "CH3* + H* → CH4*", "times": "12", "rev-vdW-DF2": [-0.33, 0.63, 7.4, 8.5, 9.3], "r²SCAN+rVV10": [-0.35, 0.66, 7.1, 8.3, 9.1], "optB88-vdW": [-0.35, 0.63, 7.4, 8.5, 9.4], "RPBE": [0.54, 8.4, 9.3, 10.0], "bonds_at_the_saddle": "C–H 1.75 Å", "log10_prefactor": 14.1}, {"step": "CH4* → CH4(g)", "times": "12", "rev-vdW-DF2": [0.44, 0.44, 9.9, 10.6, 11.0], "r²SCAN+rVV10": [9.2, 10.0, 10.5], "optB88-vdW": [0.46, 0.46, 9.8, 10.4, 10.9], "RPBE": [0.04, 0.04, 13.0, 13.1, 13.1], "log10_prefactor": 14.5}]}]}, "competing_reactions": {"fastest_steps_of_each_reactant_and_ligand": {"Ti(CH3)2Cp2*": [{"step": "Ti(CH3)2Cp2* → Ti(CH3)Cp2* + CH3*", "values": "as above"}, {"step": "Ti(CH3)2Cp2* + H* → Ti(CH3)2(Cp)* + CpH*", "note": "Its top isn't a converged saddle, but is held where a learned potential's was.", "rev-vdW-DF2": [-1.42, 6.8, 7.7, 8.3], "r²SCAN+rVV10": [-1.38, 0.47, 7.1, 8.0, 8.6], "optB88-vdW": [-1.24, 6.7, 7.6, 8.3], "RPBE": [-0.69, 6.7, 7.6, 8.3], "log10_prefactor": 12.1}, {"step": "Ti(CH3)2Cp2* → Ti(CH2)(CH3)Cp2* + H*", "rev-vdW-DF2": [-0.13, 0.77, 5.5, 6.7, 7.5], "r²SCAN+rVV10": [0.02, 0.83, 4.9, 6.2, 7.1], "optB88-vdW": [0.08, 0.81, 5.1, 6.4, 7.3], "RPBE": [1.11, 1.11, 1.7, 3.3, 4.5], "bonds_at_the_saddle": "C–H 1.80 Å", "log10_prefactor": 13.5}, {"step": "Ti(CH3)2Cp2* → Ti(CH3)2Cp2(g)", "rev-vdW-DF2": [1.87, 1.87, -1.4, 2.0, 4.3], "r²SCAN+rVV10": [1.99, 1.99, -2.7, 0.9, 3.4], "optB88-vdW": [1.94, 1.94, -2.2, 1.3, 3.7], "RPBE": [0.45, 0.45, 13.0, 13.1, 13.1], "log10_prefactor": 18.4}], "SiH4*": [{"step": "SiH4* → SiH3* + H*", "values": "as above"}, {"step": "SiH4* → SiH4(g)", "rev-vdW-DF2": [1.11, 1.11, 4.5, 6.4, 7.8], "r²SCAN+rVV10": [1.18, 1.18, 3.7, 5.8, 7.2], "optB88-vdW": [1.02, 1.02, 5.5, 7.2, 8.5], "RPBE": [0.44, 0.44, 11.6, 12.3, 12.8], "log10_prefactor": 16.2}], "H2*": [{"step": "H2* → H2(g)", "values": "as above"}, {"step": "H2* → 2 H*", "values": "as above"}], "CH3*": [{"step": "CH3* → CH2* + H*", "values": "as above"}, {"step": "CH3* → CH3(g)", "rev-vdW-DF2": [2.33, 2.33, -7.0, -2.9, -0.1], "r²SCAN+rVV10": [2.25, 2.25, -6.2, -2.2, 0.5], "optB88-vdW": [2.3, 2.3, -6.7, -2.7, 0.2], "RPBE": [1.8, 1.8, -1.4, 1.7, 3.9], "log10_prefactor": 17.5}], "(Cp)*": [{"step": "(Cp)* → cyclo[CCHCHCHCH]* + H*", "rev-vdW-DF2": [0.13, 1.44, -1.1, 1.3, 2.9], "r²SCAN+rVV10": [0.13, 1.53, -2.1, 0.5, 2.3], "optB88-vdW": [0.15, 1.53, -2.1, 0.5, 2.3], "RPBE": [0.32, 1.64, -3.3, -0.5, 1.4], "bonds_at_the_saddle": "C–H 1.67 Å", "log10_prefactor": 13.9}]}, "the_precursor_alone": {"about": "One dose and purge of the precursor on the clean face at 400 °C, in rev-vdW-DF2's simulation.", "gases_given_off_less_taken_up_per_nm2": {"H2(g)": 7.7, "Ti(CH3)2Cp2(g)": -1.3, "CH4(g)": 0.016}, "left_on_each_nm2": {"Si*": 3.4, "C2*": 3.0, "cyclo[CCCHCHCH]*": 1.3, "CCHC*": 0.52, "CCHCHC*": 0.26, "Ti(cyclo[CCHCHCHCH])*": 0.064}, "one_of_its_routes": "TiSi2(s) + Ti(CH3)2Cp2(g) → 2 TiSi(s) + 2 cyclo[CCCHCHCH]* + 5 H2(g) + C2*", "steps": [{"step": "Ti(CH3)2Cp2(g) → Ti(CH3)2Cp2*", "values": "as above"}, {"step": "Ti(CH3)2Cp2* → Ti(CH3)Cp2* + CH3*", "values": "as above"}, {"step": "Ti(CH3)Cp2* → Ti(CH3)(Cp)* + (Cp)*", "values": "as above"}, {"step": "Ti(CH3)(Cp)* → Ti(Cp)* + CH3*", "values": "as above"}, {"step": "CH3* → CH2* + H*", "times": "2", "values": "as above"}, {"step": "CH2* → CH* + H*", "times": "2", "values": "as above"}, {"step": "CH* → C* + H*", "times": "2", "values": "as above"}, {"step": "2 C* → C2*", "values": "as above"}, {"step": "Ti(Cp)* → Ti(cyclo[CCHCHCHCH])* + H*", "values": "as above"}, {"step": "Ti(cyclo[CCHCHCHCH])* → Ti* + cyclo[CCHCHCHCH]*", "values": "as above"}, {"step": "Ti* → Ti(s)", "values": "as above"}, {"step": "Ti(Cp)* + (Cp)* → TiCp2*", "values": "as above"}, {"step": "TiCp2* → Ti(cyclo[CCHCHCHCH])(Cp)* + H*", "values": "as above"}, {"step": "Ti(cyclo[CCHCHCHCH])(Cp)* → Ti(Cp)* + cyclo[CCHCHCHCH]*", "values": "as above"}, {"step": "cyclo[CCHCHCHCH]* → cyclo[CCCHCHCH]* + H*", "times": "2", "values": "as above"}, {"step": "2 H* → H2*", "times": "5", "values": "as above"}, {"step": "H2* → H2(g)", "times": "5", "values": "as above"}, {"step": "TiSi2(s) → TiSi(s) + Si*", "times": "2", "reaction_energy_eV": {"r²SCAN+rVV10": -0.6, "optB88-vdW": -0.61, "RPBE": -0.53}}, {"step": "1/2 Ti(s) + Si* → 1/2 TiSi2(s)", "times": "2", "values": "as above"}]}, "by_thermodynamics": {"about": "Each reactant's most favourable overall reaction by itself or with the film, whatever its rate, among the calculated solids and this network's gases, by rev-vdW-DF2's free energy at 300 °C.", "Ti(CH3)2Cp2": {"reaction": "11/3 TiSi2(s) + Ti(CH3)2Cp2(g) → 22/3 SiC(s) + 14/3 TiC(s) + 8 H2(g)", "electronic energy, and free energy at 200, 300 and 400 °C with each gas at 1 bar, in eV": {"rev-vdW-DF2": [-6.19, -11.1, -11.76, -12.43], "r²SCAN+rVV10": [-6.89, -11.8, -12.46, -13.13], "optB88-vdW": [-7.34, -12.25, -12.91, -13.58], "RPBE": [-2.27, -7.18, -7.84, -8.51]}, "agreement": "The functionals agree on the sign at 300 °C, where they differ by up to 5.07 eV, or 45% of its mean size."}, "SiH4": {"reaction": "SiH4(g) → Si(s) + 2 H2(g)", "electronic energy, and free energy at 200, 300 and 400 °C with each gas at 1 bar, in eV": {"rev-vdW-DF2": [-0.24, -0.74, -0.84, -0.94], "r²SCAN+rVV10": [-0.18, -0.69, -0.78, -0.88], "optB88-vdW": [-0.2, -0.7, -0.8, -0.9], "RPBE": [0.0, -0.6, -0.7]}}, "H2": "none"}, "decomposition_in_the_gas": {"method": "Single points in Gaussian bases in our DFT code, on PBE0-D3(BJ) structures, for the single steps that a search with the learned potential OrbMol-v2 found likeliest. Saddles have transition-state theory's rates, and bonds that break without one a ceiling, from rejoining at every collision. The rates are for 10 Pa of the vapour in 100 Pa of N2, and are forward ones alone, so less is lost where the products rejoin. Surfaces, chains and routes of several steps aren't counted, and can be far faster. Against 5 measured rates of silanes' and aluminium alkyls' eliminations at high pressure, the rates were off by a mean factor of 18.1 in ωB97M-V, 19.8 in PBE0-D3(BJ) and 86.0 in r²SCAN-D4. As free-energy barriers, in ωB97M-V, 8 differences between them of over 0.2 eV (0.68 on average) were 29% off, and 100% had the right sign. So ωB97M-V missed our pass mark (tenfold, with differences under 50% off and 85% right in sign). No transition metal's rate was checked, nor the slowing at low pressure. These rates aren't in the simulation.", "Ti(CH3)2Cp2": {"fastest_at_400_°C": "Ti(CH3)2Cp2 → Ti(CH3)Cp2 + CH3", "log10 of a ceiling on the calculated channels' forward rate per second at 200, 300 and 400 °C": {"ωB97M-V": [1.0, 4.1, 6.0], "PBE0-D3(BJ)": [1.0, 4.1, 6.0], "r²SCAN-D4": [0.5, 3.6, 5.8], "ωB97M(2)": [-0.6, 2.1, 4.5], "CCSD(T)": [-0.4, 2.2, 4.4]}}, "SiH4": {"fastest_at_400_°C": "SiH4 → SiH2 + H2", "doubts": ["This molecule is one of the check's. At 837 °C and high pressure, ωB97M-V's rate for single molecules is 7.4 times too slow."], "log10 of the calculated channels' forward rate per second at 200, 300 and 400 °C": {"ωB97M-V": [-13.9, -9.4, -6.3], "PBE0-D3(BJ)": [-14.8, -10.2, -6.9], "r²SCAN-D4": [-15.2, -10.5, -7.2], "ωB97M(2)": [-14.9, -10.2, -7.0], "CCSD(T)": [-14.4, -9.8, -6.7]}}, "H2": {"fastest_at_400_°C": "H2 → 2 H", "log10 of a ceiling on the calculated channels' forward rate per second at 200, 300 and 400 °C": {"ωB97M-V": [-39.8, -31.6, -25.8], "PBE0-D3(BJ)": [-38.0, -30.1, -24.5], "r²SCAN-D4": [-39.4, -31.3, -25.6], "ωB97M(2)": [-39.8, -31.6, -25.8], "CCSD(T)": [-40.2, -31.9, -26.1]}}}}, "simulated_growth": {"about": "Simulated every 25 °C. Growth is the metal's atoms a nm² in the last cycle, and counts from 0.15. It's unlimited, as in chemical vapour deposition, if it's over 30 or if a dose of the precursor by itself still deposits over a quarter as much after 200 to 1,900 s of it, on the shared steps, which lack any traps or routes that this cycle's add. That deposit may then still be changing, by tenfold or more. What one reactant deposits otherwise is named at about that share, and etching is a net loss of the metal. Such rates assume an endless supply of gas. Self-limited growth needn't be saturated, since the cycle may clear the residues that stop a reactant by itself. A window is where growth is self-limited, the metal's share of the deposit is within 9 at.% of the film's, the precursor doesn't go on depositing with its residues, and no foreign solid is named. One is named only if it's favoured at the end of every dose (in unlimited growth, of the precursor's), among the elements and the incomplete set of compounds, nearly all binary, that were calculated. The face also has to hold over one atom a nm² of each of its foreign elements, even if only in whole ligands, so a solid may be favoured within a window too. Of several, the one that gains most for each of its atoms is named, though another may be more stable. Where the cycles swing, and no solid passes that test in all of them, one that passes it in over half of them is named. All four functionals put every checked deposition from a halide, a carbonyl or RuO4 too far uphill, by about half of its enthalpy's mean size, so a lack of growth, or etching, may be false even where they agree.", "doubt": "The precursor's carbon has no sink in the model's main runs, so any that stays shuts the face, and limits the growth by assumption. A lack of deposition by the precursor alone, or a window's upper end, is therefore no sign that it's stable. In the other limit, if its carbon can also become graphite with no barrier, which may be too easy, the precursor alone first goes on depositing at 375 °C in rev-vdW-DF2. Only bare C atoms and chains become graphite, so any other fragments can jam the face, and delay that by over 100 K. At 375 °C in rev-vdW-DF2; 350 °C in optB88-vdW the cycles don't settle, but swing, and their mean is given. Such swings need the model's uniform layer, and may not be real. Near or below the simulated amounts of Si*, DFT's layers rebuild the face or react, so their saturation is unsure, and a real face may go on reacting.", "rev-vdW-DF2": {"outcomes": {"50 to 325 °C": "no growth of TiSi2, with solid SiC favoured", "350 to 650 °C": "self-limited growth, with solid SiC favoured"}, "°C": [100, 150, 200, 250, 300, 350, 400], "Ti in a cycle": [0, 0, 0, 0, 0.02, 0.16, 1.1], "Si in a cycle": [0, 0, 0, 0, 0.04, 0.32, 2.2], "Ti from the precursor alone, with no sink for its carbon": [0, 0, 0, 0, 0.013, 0, 0], "Ti from the precursor alone, if its residues can form solids, and its carbon graphite, with no barrier": [0, 0, 0, 0, 0.013, 0.057, 0.48], "where_the_layer_swings_from_cycle_to_cycle_so_that_the_last_ones'_mean_is_given": "375 °C", "C left in broken ligands by its first dose": [12, 19, 20, 18, 18, 17, 16], "at_325_°C_where_the_cycles_give_no_growth": {"left_on_each_nm2": {"Si*": 15, "cyclo[CCCHCHCH]*": 1.8, "CCHCHC*": 0.6, "CCHC*": 0.39}, "most_limiting_step": "CCHCHCHC* → CHCHCHC* + C*, in the dose and purge of SiH4. Its barrier on the bare face is 1.74 eV. Made ten times faster both ways, it raises the growth a few cycles later from 0.064 to 0.23, the most of 35 tried that pile up no residue. Over the last 20 of 200 more cycles the mean growth is 0.24 with that haste, and 0.064 without."}}, "r²SCAN+rVV10": {"outcomes": {"50 to 350 °C": "no growth of TiSi2, with solid SiC favoured", "375 to 425 °C": "self-limited growth, with solid SiC favoured", "450 to 650 °C": "self-limited growth"}, "°C": [100, 150, 200, 250, 300, 350, 400], "Ti in a cycle": [0, 0, 0, 0, 0.0098, 0.069, 0.52], "Si in a cycle": [0, 0, 0, 0, 0.02, 0.14, 1.0], "Ti from the precursor alone, with no sink for its carbon": [0, 0, 0, 0, 0.022, 0, 0], "Ti from the precursor alone, if its residues can form solids, and its carbon graphite, with no barrier": [0, 0, 0, 0, 0.021, 0, 0.16], "C left in broken ligands by its first dose": [14, 16, 20, 22, 25, 20, 18], "at_350_°C_where_the_cycles_give_no_growth": {"left_on_each_nm2": {"Si*": 15, "cyclo[CCCHCHCH]*": 2.4, "CCHCHC*": 0.29, "CCHC*": 0.063}, "most_limiting_step": "CCHCHCHC* → CHCHCHC* + C*, in the dose and purge of SiH4. Its barrier on the bare face is 1.85 eV. Made ten times faster both ways, it raises the growth a few cycles later from 0.069 to 0.27, the most of 37 tried that pile up no residue. Over the last 20 of 200 more cycles the mean growth is 0.27 with that haste, and 0.069 without."}}, "optB88-vdW": {"outcomes": {"50 to 325 °C": "no growth of TiSi2, with solid SiC favoured", "350 to 650 °C": "self-limited growth, with solid SiC favoured"}, "°C": [100, 150, 200, 250, 300, 350, 400], "Ti in a cycle": [0, 0, 0, 0.0053, 0.052, 0.56, 1.2], "Si in a cycle": [0, 0, 0, 0.011, 0.1, 1.1, 2.3], "Ti from the precursor alone, with no sink for its carbon": [0, 0, 0, 0, 0.017, 0, 0], "Ti from the precursor alone, if its residues can form solids, and its carbon graphite, with no barrier": [0, 0, 0, 0, 0.018, 0.19, 0.94], "where_the_layer_swings_from_cycle_to_cycle_so_that_the_last_ones'_mean_is_given": "350 °C", "C left in broken ligands by its first dose": [14, 19, 20, 21, 20, 19, 18], "at_325_°C_where_the_cycles_give_no_growth": {"left_on_each_nm2": {"Si*": 14, "CCHC*": 1.6, "cyclo[CCCHCHCH]*": 0.98, "CCHCHC*": 0.83}, "most_limiting_step": "CCHCHCHC* → CHCHCHC* + C*, in the dose and purge of SiH4. Its barrier on the bare face is 1.71 eV. Made ten times faster both ways, it raises the growth a few cycles later from 0.13 to 0.79, the most of 33 tried that pile up no residue. Over the last 20 of 200 more cycles the mean growth is 0.79 with that haste, and 0.13 without."}}, "RPBE": {"outcomes": {"50 to 450 °C": "no growth of TiSi2, with solid SiC favoured", "475 to 500 °C": "self-limited growth, with solid SiC favoured", "525 to 650 °C": "self-limited growth"}, "°C": [100, 150, 200, 250, 300, 350, 400], "Ti in a cycle": [0, 0, 0, 0, 0, 0, 0.014], "Si in a cycle": [0, 0, 0, 0, 0.0074, 0.0095, 0.028], "Ti from the precursor alone, with no sink for its carbon": [0, 0, 0, 0, 0.01, 0, 0], "Ti from the precursor alone, if its residues can form solids, and its carbon graphite, with no barrier": [0, 0, 0, 0, 0.012, 0, 0], "C left in broken ligands by its first dose": [4.7, 9.8, 8.1, 9.2, 9.8, 9.8, 9.1], "at_400_°C_where_the_cycles_give_no_growth": {"left_on_each_nm2": {"Si*": 14, "cyclo[CCCHCHCH]*": 1.7}, "most_limiting_step": "CCHCHCHC* → CHCHCHC* + C*, in the dose and purge of SiH4. Its barrier on the bare face is 1.89 eV. Made ten times faster both ways, it raises the growth a few cycles later from 0.014 to 0.072, the most of 30 tried that pile up no residue. Over the last 20 of 200 more cycles the mean growth is 0.072 with that haste, and 0.014 without."}}, "rev-vdW-DF2, if every adsorbate crowds every other": {"50 to 350 °C": "no growth of TiSi2, with solid SiC favoured", "375 to 650 °C": "no growth of TiSi2"}}, "one_simulated_cycle": {"about": "The mean of the last 42 of the 100 cycles, which swing, of rev-vdW-DF2's simulation at 375 °C, on each nm². Only the largest amounts are given.", "doses": [{"dose": "Ti(CH3)2Cp2", "gases_given_off_less_taken_up": {"H2(g)": 2.9, "Ti(CH3)2Cp2(g)": -0.54, "CH4(g)": 0.035}, "left_after_its_purge": {"Si*": 15, "C2*": 2.2, "cyclo[CCCHCHCH]*": 1.5, "CCHC*": 0.38, "Ti(cyclo[CCHCHCHCH])*": 0.23, "CCHCHC*": 0.17}, "change_in_solids": {"TiSi2(s)": 0.32}}, {"dose": "SiH4", "gases_given_off_less_taken_up": {"H2(g)": 3.1, "SiH4(g)": -1.1}, "left_after_its_purge": {"Si*": 15, "C2*": 3.4, "cyclo[CCCHCHCH]*": 1.1, "CCHC*": 0.54, "CCHCHC*": 0.17}, "change_in_solids": {"TiSi2(s)": 0.19}}, {"dose": "H2", "gases_given_off_less_taken_up": {"H2(g)": -12, "CH4(g)": 5.9, "C2H4(g)": 0.2, "C2H2(g)": 0.08}, "left_after_its_purge": {"Si*": 15, "C2*": 1.1, "cyclo[CCCHCHCH]*": 0.94, "CCHC*": 0.3, "CCHCHC*": 0.091}, "change_in_solids": {"TiSi2(s)": 0.028}}]}, "simulated_window_up_to_400_°C": {"rev-vdW-DF2": "none", "r²SCAN+rVV10": "none", "optB88-vdW": "none", "RPBE": "none", "agreement": "No functional has one.", "rev-vdW-DF2, if every adsorbate crowds every other": "none", "self-limited growth, without the window's other conditions": {"rev-vdW-DF2": "350 to 400 °C", "r²SCAN+rVV10": "375 to 400 °C", "optB88-vdW": "350 to 400 °C", "RPBE": "none"}}}